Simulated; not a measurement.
{"formula": "Al2O3", "space_group": "R-3c", "property": "point defect", "of": {"defect": "Ge on Al's site"}, "method": {"name": "r²SCAN supercell at one k-point, searched from several starting structures in PBEsol, relaxed in VASP, given its energies by single points in our DFT code, corrected for its size, and set against HSE06's band edges, with VASP's changes of energy in a larger supercell of 190 atoms", "program": "VASP 6.6.1 for the supercells' structures, with our DFT code for their energies, our DFT code for the band edges and the permittivity, and pydefect 0.10.1 for the correction", "known_error": "Twenty donors' levels were 0.15 eV from measured ones on average, but the seven deeper than 0.1 eV were 0.4 off and the worst 1.4; formation energies were 0.5 eV off for Schottky and Frenkel pairs, nearly all in halides, and a like calculation of neutral oxygen vacancies was 0.8 eV off; those tests had no larger supercell. All those tests but the oxygen vacancies' had VASP's energies for the supercells, and not our DFT code's. The cells weren't relaxed again in our DFT code, which would usually change the energies only slightly. A capture's relaxation and emission peak are more sensitive to that."}, "notes": ["Charges from +1 to −3 were calculated, in a supercell of 80 atoms whose images lie 9.5 Å apart. There, at one mean-value k-point, away from Γ, VASP relaxed 23 defect structures with PBEsol, and then, with r²SCAN, the best at each charge that the defect held. A relaxation stops, often at its first step in the second functional, once it is predicted to gain under 4 meV more in the first or 8 meV in the second, and that gain is counted. One that runs out of steps may have up to 50 meV left. The size correction (after Kumagai and Oba) uses a static permittivity of 9.3 to 11.3 by axis.", "The remaining notes are on the crystal's structure and ground state.", "The gap in r²SCAN is typically 20 to 30% too narrow, by our tests."], "caution": "Some of these results are doubtful; see the notes after them.", "values": {"host_band_gap_eV": 8.09, "stable_charges": [1, -1, -2, -3], "transition_levels": [{"charges": "+1/-1", "above_valence_band_eV": 5.7, "below_conduction_band_eV": 2.39}, {"charges": "-1/-2", "above_valence_band_eV": 7.91, "below_conduction_band_eV": 0.18}, {"charges": "-2/-3", "above_valence_band_eV": 7.98, "below_conduction_band_eV": 0.11}], "formation_energy_with_fermi_level_at_valence_band_top_eV": {"+1": -3.1, "0": 2.88, "-1": 8.31, "-2": 16.22, "-3": 24.2}, "formation_energy_with_fermi_level_in_mid_gap_eV": 0.95, "growth_for_these_energies": {"favours_the_defect": "most", "chemical_potentials_from_elements_at_0_K_eV": {"Ge": 0.0, "Al": -4.1}, "in_equilibrium_with": ["elemental Ge", "solid Al₂GeO₅ (structure by analogy)"]}, "unpaired_electrons": {"+1": 0, "-1": 0, "-2": 1, "-3": 0}, "capture_of_a_carrier": {"charge_before": -1, "captures": "hole", "zero_phonon_line_eV": 5.43, "relaxation_energy_eV": null, "mean_phonon_energy_meV": null, "huang_rhys_factor": null, "classical_barrier_to_nonradiative_capture_eV": null, "emission_peak_if_radiative_eV": null, "emission_width_at_300_K_eV": null}}, "structure": {"cell": {"a": 4.759, "c": 12.995}, "sites": [["Al", "12c", 0, 0, 0.1481], ["O", "18e", 0.3064, 0, 0.25]], "relaxed_in": "r²SCAN", "starting_structure": "a measured one from the Crystallography Open Database"}, "ground_state": {"method": "r²SCAN", "program": "our DFT code", "energy_above_hull_meV_per_atom": 0, "magnetic_order": "none"}, "notes_on_the_results": {"notes": ["Aligned by the mean electrostatic potential, HSE06's valence-band top lies 0.89 eV below r²SCAN's, and its conduction-band bottom 0.05 eV above r²SCAN's, whose gap is 7.16 eV with the supercell's settings. Unless it is said below, a deep level stays put while those edges move, so its depth changes by that edge's shift.", "The formation energies and levels are from single points in our DFT code with r²SCAN, at the same k-point, on the structures that VASP relaxed: the perfect cell's and the defect's at charges of +1, 0, −1, −2 and −3. The elements' energies are our DFT code's too, as the chemical potentials are. The structures, the spins, the orbitals that decide which states count, the changes in the larger supercell and the relaxation that follows a capture are VASP's. So are r²SCAN's own gap and band edges above, and the energy by which the perfect crystal traps a carrier, which therefore compares only roughly with the energies here.", "With r²SCAN, VASP also relaxed the states that are stable or nearly so in a larger supercell, of 190 atoms whose images lie 12.7 Å apart, and corrected them likewise. That changed their energies by −0.01 eV at +1, −0.03 eV at 0, −0.15 eV at −1, −0.26 eV at −2 and −0.32 eV at −3. The results include those changes, while the structures, the relaxation that follows a capture and any other state's energy are the first cell's. Counting from the valence-band top, the first cell alone gave (+1/−1) at 5.77 eV; (−1/−2) at 8.02 eV; (−2/−3) at 8.05 eV. A still larger cell might move (−1/−2) by up to as much again, either way.", "The level (+1/−1) takes more than one electron at once (negative U), and there the charge 0 lies 0.28 eV higher.", "At a charge of +1, it has 6 O at 1.85 to 1.96 Å, where Al had 6 O at 1.86 to 1.97 Å. At a charge of −1, it has 6 O at 2.06 to 2.29 Å, where Al had 6 O at 1.86 to 1.97 Å, and lies 0.3 Å off the site. At a charge of −2, with one unpaired electron and 64% of the atoms' spin on one Ge, it has 3 O at 2.04 Å, where Al had 6 O at 1.86 to 1.97 Å (of which 3 O are now 2.70 Å away), and lies 0.7 Å off the site. At a charge of −3, it has 3 O at 2.06 Å and 1 Al at 2.46 Å, where Al had 6 O at 1.86 to 1.97 Å (of which 3 O are now 2.78 Å away), and lies 0.8 Å off the site.", "At a charge of −1 the defect can capture a hole from the valence-band top, which frees 5.43 eV. The energy that the atoms then give to phonons is too sensitive to the small forces that were left on the initial structure, so it isn't given, and nor is what follows from it. Any error in HSE06's gap passes into these energies. This capture is at the level (0/−1), 5.43 eV above the valence-band top and 2.67 eV below the conduction-band bottom. That isn't among the levels above, since the state at a charge of 0 misses being stable by 0.28 eV where it comes nearest. In that state, with one unpaired electron and 40% of the atoms' spin on one Ge, it has 6 O at 1.97 to 2.12 Å, where Al had 6 O at 1.86 to 1.97 Å. The hole is taken from its band's edge, though by this method it first traps itself in this crystal, by 0.81 eV, which would lower the zero-phonon line by as much.", "That near the conduction-band bottom, and at so high a charge, (−1/−2) and (−2/−3) may not lie in the gap at all, given the error of the correction for the cell's size.", "O₂ is taken as no richer than at 1000 K and 1 bar, and all else is at 0 K. With the Fermi level less than 3.10 eV above the valence-band top, or less than 0.03 eV below the conduction-band bottom, its energy is below zero, so it would form until it had pushed the Fermi level back.", "The size correction reaches 1.7 eV in the first supercell, so the energy at a charge of −3 is less sure. The charge −2 is stable by only 0.04 eV, which is within this method's error, so it may not be stable at all. Only the nearest neighbours are listed, so longer bonds may be left out. HSE06 often makes so wide a gap too narrow, by a few tenths of an eV or, in the widest, by over 2 eV, so levels may lie further from one edge or both than is given, and one just inside the true gap may be missed. The edges' error also passes into the formation energies of charged states, and of those with a shallow or localised carrier.", "The functionals r²SCAN and HSE06 agree that this defect can turn positive (a donor level) or negative (an acceptor level), but not on its charges: in r²SCAN it is stable at a charge of +1, −1, −2 and −3; in HSE06 at +1, −1 and −3. A level counts here however deep it is, and needn't dope the crystal. Further charges may be stable in HSE06. The one level that can be compared is (+1/−1): r²SCAN and HSE06 put it 70% and 69% of the way up their gaps, and differ by 1% of the gap. These results aren't independent: the hybrid starts from r²SCAN's structures and spins and tries no other charge, and r²SCAN takes HSE06's band edges. The defect wasn't calculated in DD-RSH-CAM. The programs differ too, since r²SCAN's energies are our DFT code's and a hybrid's are VASP's, which can account for part of any disagreement. In r²SCAN, the two programs put this defect's levels up to 0.06 eV apart, or 0.7% of the gap."]}, "run_times": {"this_property": ["Our DFT code, r²SCAN single point, 7 runs: from 6 s (10 atoms, 100 k-points) to 39 s (80 atoms, 1 k-point) on 4 vCPUs (Intel Xeon), summing to 1.9 min.", "Our DFT code, HSE06 single point with band energies (10 atoms, 4×4×4 k-mesh, bands at 1 k-point): 9 s on 16 vCPUs (AMD EPYC).", "Our DFT code, r²SCAN single point with band energies (10 atoms, 6×6×6 k-mesh, bands at 4 k-points): 5 s on 4 vCPUs (Intel Xeon).", "Our DFT code, r²SCAN DFPT Γ-point phonons, permittivity and Born charges with their ground state (10 atoms, 100 k-points, further k-points of its own for the field's response): 9 s on 16 vCPUs (AMD EPYC).", "pydefect, finite-size charge corrections, 29 runs: 2 s each on 4 vCPUs (Intel Xeon), summing to 58 s.", "Its runs, timed or not, include those on the perfect crystal, and any on an element, but not those behind its hull of competing phases."]}}